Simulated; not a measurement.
{"material": "amorphous Al₀.₅Si₀.₅N₁.₁₇ on monolayer MoTe₂", "family": "amorphous insulators on monolayer channels", "design": {"channel": "MoTe2", "host": "Al", "guest": "Si", "share": 0.5, "nitrogen": 1}, "what": "band alignment of amorphous Al₀.₅Si₀.₅N₁.₁₇ and monolayer MoTe₂, as the mean of 8 stacks", "method": "A stack is periodic, with one perfect trigonal prismatic sheet of 12 formula units between the two faces of a film of the insulator. The film was melted and quenched alone by the learned potential PET-MAD, with every mass set to 25 u, and four hydrogens on each face, which extra anions balance (two H₂O in an oxide). Restraints kept it within 21 Å, the anions apart, and each hydrogen on an anion near its face. That potential, with D3's dispersion, laid the sheet on the film and set the stack's height. Then r²SCAN+rVV10 relaxed its atoms for up to about eight steps at Γ, and r²SCAN at one other k-point lined up the sheet and the film's middle by the potentials at their atoms. The insulator's edges are medians over 5 cells of the glass alone, which PET-MAD quenched and r²SCAN relaxed. They are from PBE0 with 1/ε∞ of exact exchange, in one snapshot of PET-MAD's zero-point and 300 K vibrations. The sheet is cut from the 2H crystal, as r²SCAN+rVV10 relaxes that. Its edges are the free sheet's in HSE06, each moved as spin–orbit coupling moves r²SCAN's. The code is our DFT code, but for the crystal, the spin–orbit shifts and the glass's ε∞, which are VASP's. VASP is version 6.6.1, in our patched build r9 for the channel, and its unpatched build for the permittivity. Stacks and cells of the glass are tested by their structures, with limits of our own, and those that fail are left out of the means. A stack fails if its film flew apart in the melt, if its film is polarised, if it holds a molecule of N₂, or if it partly crystallised. A cell of the glass fails for either of the last two reasons, and also counts as partly crystallised if neighbouring cations' bond-order vectors q₆ overlap by over 0.5 on average. One with a bond between two anions is also run in r²SCAN on 2×2×2 k-points, and fails unless it has a gap of at least 0.5 eV there. Any that fail several tests are counted under only one. The method's own check against measurements was made without these tests. A film counts as polarised if its ions' formal charges, such as −2 for O, add up to a dipole of over 15 e Å, or if its potential varies by over 1 eV with depth. That potential is r²SCAN's at the atoms, less the bulk glass's, averaged over each of six layers 3 Å deep, and without the part that the two surfaces share in the median of this design's films. The optical permittivity is from r²SCAN in VASP.", "check_against_measurements": {"summary": "This method failed its check, against 20 barriers for holes by photoemission on MoS₂ and WS₂ of one or more layers. A change of insulator was 1.31 eV off (root mean square), where 0.5 was allowed and predicting no change gives 1.28. The values were 1.0 eV off, and the worst, one each of TiO₂ and ZnO, 2.5 eV. Three changes of channel on silica were 0.95 eV off, against 0.57. Six conduction edges by internal photoemission were from 0.4 eV too low to 1.4 eV too high. These figures are from before hydrogen was tethered to the anions in the melt. The channel's gap, which the barrier for electrons subtracts, is unchecked, as are the density, the permittivity and the bonds.", "properties": {}}, "caveats": ["A stack has a gap if r²SCAN gives it over 0.3 eV at its one k-point. The others are averaged in, and the mean is unsound if they are the majority.", "By our own rule, a cell is partly crystallised if its cations' strongest Bragg peak is over half a perfect crystal's. Glassy ones have 0.15 to 0.4 of it, and some lie between.", "The hybrid's gaps of these glasses can miss those of real films by about 2 eV either way. Silica's is 9.9 eV against a measured 8.9 (Afanas'ev and Stesmans, 2000).", "The quick quench leaves defects in some films, such as molecules of water, or silicon with under four anions."], "caution": "Some of these results are doubtful; see the notes after them.", "percent_of_stacks_with_a_gap": 75.0, "channel_gap_ev": 1.373, "values": {"electron_barrier_ev": 1.534, "hole_barrier_ev": 1.356, "insulator_gap_ev": 4.263, "density_g_cm3": 2.8, "optical_permittivity": 3.955}, "standard_errors_of_sampling": {"electron_barrier_ev": 0.182, "hole_barrier_ev": 0.171, "insulator_gap_ev": 0.143, "density_g_cm3": 0.049, "optical_permittivity": 0.074}, "standard_deviation_between_stacks_ev": 0.453, "with_the_glass_edges_from": {"r2scan": {"electron_barrier_ev": 1.185, "hole_barrier_ev": 0.388}, "hse06": {"electron_barrier_ev": 1.385, "hole_barrier_ev": 1.038}, "dielectric_dependent_pbe0_at_rest": {"electron_barrier_ev": 1.74, "hole_barrier_ev": 1.503}}, "tests_of_the_structures": {"stacks": {"calculated": 16, "passed": 8, "polarised": 8}, "cells_of_the_glass": {"calculated": 5, "passed": 5}}, "estimate_for_four_sheets": {"how": "No such stack was calculated. Four free sheets' edges are placed by the potentials at their outermost sheet's atoms, in the monolayer's line-up. They are from a 6×6 k-mesh, which can widen the gap by about 0.1 eV.", "electron_barrier_ev": 1.554, "hole_barrier_ev": 1.349, "channel_gap_ev": 1.36}, "definitions": "The barrier for holes is the channel's valence edge less the insulator's, and that for electrons is the insulator's conduction edge less the channel's. By our own rule, the glass's valence edge passes over one filled level for every 20 anions, which in oxides usually puts it 0.2 to 0.7 eV under the highest, and with nitrogen can put it further. Its conduction edge passes over up to as many empty levels that are spread over fewer than ten atoms.", "notes_on_the_results": {"caveats": ["The barriers rest on the dipoles of the film's faces, which the potential and the assumed amount of hydrogen set, and the standard errors leave that out. The potential feels no long-range field, and nothing keeps a film unpolarised. So a stack's barriers are for the film's middle, between faces whose own can differ by up to 1 eV in the stacks that count. An insulator that is grown on a sheet may meet it quite differently, and its screening of the sheet's gap isn't included."]}, "run_times": ["r²SCAN and HSE06 on the channel in our DFT code, 2 runs (3 to 12 atoms): 17 to 235 s each on 16 vCPUs (AMD EPYC, Intel Xeon).", "melt, quench and vibrations of the glass with PET-MAD, 6 runs (130 atoms): 1,259 to 3,785 s each on 4 vCPUs (AMD EPYC, Intel Xeon).", "r²SCAN relaxation of the glass in our DFT code, 5 runs (130 atoms): 117 to 394 s each on 16 vCPUs (AMD EPYC, Intel Xeon).", "levels of the glass in our DFT code, once with HSE06 and twice with dielectric-dependent PBE0, 5 runs (130 atoms): 137 to 277 s each on 16 vCPUs (AMD EPYC, Intel Xeon).", "r²SCAN relaxation of the glass in our DFT code, with no result: 255 s on 16 vCPUs (Intel Xeon).", "melt and quench of the film with PET-MAD, 16 runs (197 atoms): 2,802 to 4,890 s each on 4 vCPUs (AMD EPYC).", "relaxation of the sheet on the film with PET-MAD and D3, 16 runs (233 atoms): 451 to 1,094 s each on 4 vCPUs (AMD EPYC).", "r²SCAN+rVV10 relaxation of the stack in our DFT code, 16 runs (233 atoms): 116 to 344 s each on 16 vCPUs (AMD EPYC, Intel Xeon)."]}